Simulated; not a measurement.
{"formula": "CmTeF", "space_group": "P4/nmm", "property": "electric field gradients and quadrupole couplings", "method": {"name": "r²SCAN", "program": "dft", "known_error": "In our tests on 74 crystals, none a known magnet or with a U, 83 quadrupole couplings lay typically 10% from the measured ones, but small ones can be far off, and in four salts with nearly degenerate d orbitals Fe's Mössbauer splittings were mostly 1.6 to 3 times too large."}, "notes": ["The gradients are for atoms at rest. Vzz is the tensor's principal value of largest size.", "Spin–orbit coupling is left out, which can move the gradients at and beside Cm and Te. In our tests it moved some heavy elements' by next to nothing, and Bi's in Bi₂Se₃ by over half.", "The gradients are those of the magnetic state, whose order, uneven filling of the orbitals or slight distortion can give a site a gradient or an asymmetry that the structure's symmetry forbids. Where it makes a site's atoms differ, the largest is given.", "The remaining notes are on the crystal's structure and ground state.", "Nearly all the compounds of Cm from which the hull is built are copies of like elements' compounds, so a missing competing phase is likelier than usual.", "With spin–orbit coupling a gap in r²SCAN is usually too narrow, so it needn't be nearer the real one than the gap without.", "r²SCAN can choose the wrong magnetic order, or give one to a crystal that really has none."], "structure": {"origin_choice": 2, "cell": {"a": 4.175, "c": 7.591}, "sites": [["Cm", "2c", 0.25, 0.25, 0.1989], ["Te", "2c", 0.25, 0.25, 0.6461], ["F", "2a", 0.75, 0.25, 0]], "relaxed_in": "r²SCAN", "starting_structure": "a guess, made by putting other elements into another crystal's structure, with its cell estimated from like compounds, by learned potentials and a fit to DFT's volumes"}, "values": {"sites": {"Cm": {"Vzz_1e21_V_per_m2": null}, "Te": {"Vzz_1e21_V_per_m2": -3.6, "asymmetry": 0.05}, "F": {"Vzz_1e21_V_per_m2": -0.5, "asymmetry": 0.0, "Vzz_axis": "along c"}}}, "ground_state": {"method": "r²SCAN", "program": "dft", "energy_above_hull_meV_per_atom": 48, "magnetic_order": "antiferromagnetic"}, "notes_on_the_results": {"notes": ["In 10²¹ V/m², Vzz comes out as +20.2 (asymmetry 0.00) at Cm. That isn't given as a value, since the f shell may be partly filled, and this calculation can't be relied on for which of its orbitals are filled.", "By Löwdin's projections, F's p orbital along the axis of Vzz holds 1.86 electrons, and the two across it 1.86 each on average. These counts move charge from anions to cations, so they compare only between sites with like neighbours, and to about 0.03 electron. In our tests an imbalance of under 0.2 electron followed the gradient poorly.", "The remaining notes are on the crystal's structure and ground state.", "At its size, the gap in r²SCAN is typically 20 to 40% too narrow, by our tests, and can be under half the real one."]}, "run_times": {"this_property": ["r²SCAN single point with electric field gradients (12 atoms, 192 k-points, spin-polarised): 31 s on 16 vCPUs (Intel Xeon).", "r²SCAN single point (12 atoms, 192 k-points, spin-polarised): 44 s on 16 vCPUs (Intel Xeon).", "Together these used 20 vCPU-minutes."]}}